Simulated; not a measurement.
{"formula": "YCo4Sn12", "space_group": "Im-3", "property": "magnetic ground state among collinear orders", "method": {"name": "r²SCAN", "program": "dft", "known_error": "On metals of V to Ni other than oxides and halides in our tests, it told rightly whether a magnet has a net moment or is an antiferromagnet in 82 of 96, made strong magnets' net moments 14% too large on average, and gave moments to 13 of 22 that have no magnetic order. Its competing phases and elements may have used any of our builds. Put on one zero, their energies agreed within 0.13 meV per atom in nine of ten, but about one magnetic run in fifty ended in another state."}, "notes": ["The moments are spins alone, and a site's is that within a sphere whose radius is about 0.4 of its atom's shortest bond.", "The values with spin–orbit coupling rest on a further run, with no atom moved and the spins started along c. All the others leave it out.", "r²SCAN puts the magnetic metals Cr, Fe and Co too low in energy beside many of their compounds, so one that has been made can seem unstable, most of all where that element is among its competing phases. r²SCAN puts grey tin, the reference for Sn, about 0.1 eV per atom too far below white tin, the metal (against the real difference in Mehl et al., arXiv:2010.07168). So a metal's formation energy can be about 0.1 eV too high for each Sn atom, as our fit to measured intermetallics also finds, with a wide scatter. That changes its energy above the hull only where elemental Sn is a competing phase.", "Plain r²SCAN's moments in the antiferromagnetic metals that we tested were about right where the measured ones are large, but 1 to 2 μB too high where those are about 2 μB or less. Plain r²SCAN also gives moments, small or large, to many metals that have no magnetic order."], "caution": "Some of these results are doubtful; see the notes after them.", "structure": {"cell": {"a": 9.161}, "sites": [["Y", "2a", 0, 0, 0], ["Co", "8c", 0.25, 0.25, 0.25], ["Sn", "24g", 0, 0.1693, 0.331]], "relaxed_in": "r²SCAN", "starting_structure": "a calculated one from the Alexandria database"}, "values": {"magnetic_order": "antiferromagnetic", "kind_of_order_is_decided_in_this_method": false, "net_moment_μB_per_formula_unit": 0.0, "site_moments_μB": {"Co": [0.71, -0.71]}, "with_spin_orbit": {"sizes_of_spin_moments_μB": {"Co": 0.7}}, "without_it_on_the_same_k_points": {"sizes_of_spin_moments_μB": {"Co": 0.72}}, "list_of_orders": [{"order": "the ground state's order (spins opposed in 1/3 of the Co–Co pairs at 4.58 Å and 2/3 at 6.48 Å)", "energy_meV_per_magnetic_atom": -3.6}, {"order": "parallel spins", "energy_meV_per_magnetic_atom": 0}, {"order": "spins opposed in half of the Co–Co pairs at 4.58 Å and half at 6.48 Å", "energy_meV_per_magnetic_atom": 12.2}, {"order": "spins opposed in all of the Co–Co pairs at 4.58 Å and half at 6.48 Å (0.8 μB on only half of the Co)", "energy_meV_per_magnetic_atom": 14.1}]}, "ground_state": {"method": "r²SCAN", "program": "dft", "energy_above_hull_meV_per_atom": 140}, "notes_on_the_results": {"notes": ["By their coarse meshes of k-points, the list's energies can be several meV off.", "The magnetic order is undecided, since the lowest states are too close to rank with confidence. One of them has a net moment of 2.8 μB per formula unit, and the values are for another. Spins are opposed in 1/3 of the Co–Co pairs at 4.58 Å and in 2/3 at 6.48 Å. The spins form alternating (100) layers, 4.6 Å apart.", "This is the lowest state found from eight collinear starts. The list's distances and energies, per Co, are from rougher runs with fewer k-points, on the structure relaxed from parallel spins. With the full k-points, and relaxed only where that promised a gain, this state lies 1.0 meV per Co below parallel spins. Relaxing this order promised next to no gain, so its structure is the one to which the parallel start relaxed. The list leaves out further states, from +19.9 up."]}}